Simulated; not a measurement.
{"formula": "Pr2O2Te", "space_group": "I4/mmm", "property": "band gap", "method": {"name": "HSE06, without phonons or spin–orbit coupling, but for the values that name the coupling", "program": "our DFT code", "known_error": "In our tests on six semiconductors with 4f electrons in the core, HSE06's gap was narrower than the measured one, mostly an edge of absorption, by 0.35 eV on average and by up to 0.6."}, "notes": ["HSE06's band edges were sought on its k-mesh, at points where the ground state's bands lie at or near their edges, and where its own levels pointed to a narrower gap. So a place that symmetry doesn't fix is usually taken from those bands, and is only rough.", "Real 4f levels can lie within the gap, and absorb light below it.", "Coordinates of k are in the reciprocal axes of the conventional cell.", "The remaining notes are on the crystal's structure and ground state.", "Pr is calculated as trivalent, with its 4f electrons held in the core, so their moment and levels are left out. Its PAW file is pslibrary's, regenerated with an added f projector that was set by agreement with VASP.", "The ground state's values with spin–orbit coupling are our DFT code's without it, plus the changes that VASP finds in r²SCAN, since our DFT code can't add it with our PAW files that hold 4f electrons in the core."], "caution": "The crystal's structure or ground state is in some doubt; see the notes after the results.", "values": {"band_gap_eV": 2.36, "gap_type": "indirect", "valence_top_at": "near k = (0.37, 0, 0)", "conduction_bottom_at": "zone-boundary point k = (0.5, 0.5, 0)", "least_direct_gap_eV": 2.96, "least_direct_gap_at": "zone-boundary point k = (0, 0, 1)", "band_gap_with_spin_orbit_eV": 2.24, "least_direct_gap_with_spin_orbit_eV": 2.69}, "structure": {"cell": {"a": 4.097, "c": 13.063}, "sites": [["Pr", "4e", 0, 0, 0.3406], ["O", "4d", 0, 0.5, 0.25], ["Te", "2a", 0, 0, 0]], "relaxed_in": "r²SCAN", "starting_structure": "a measured one from the Crystallography Open Database"}, "measured": ["The measured optical gap is about 2.6 eV, at an unstated temperature, from a diffuse-reflectance Tauc plot, on a powder, taken here to be of the form with space group I4/mmm (Orr et al., Inorganic Chemistry, 2022). The calculation holds the 4f electrons of Pr in the core, and so leaves out their levels, which may set a measured gap.", "A measured optical gap includes the effect of vibrations, which usually narrow it, by as much as 1 eV in the widest gaps. The exciton's binding lowers it too, and only some calculations include that. It can lie above a calculated one where the gap is indirect or forbidden, or where it is read from a Tauc plot, which depends on the kind of transition that is assumed."], "ground_state": {"method": "r²SCAN", "program": "our DFT code", "energy_above_hull_meV_per_atom": 0, "band_gap_eV": 2.05, "band_gap_with_spin_orbit_eV": 1.93, "magnetic_order_without_4f_moments": "none"}, "notes_on_the_results": {"notes": ["The gap with spin–orbit coupling is HSE06's, less the 0.12 eV that the coupling takes from the gap in VASP's r²SCAN on this structure. That is only an estimate, and may be too wide, since VASP's band edges weren't searched for. The least direct gap with it is estimated in the same way. The coupling can't be added in our DFT code, since our PAW files with 4f electrons in the core are only scalar-relativistic.", "The remaining notes are on the crystal's structure and ground state.", "The ground state's band edges weren't searched for again with spin–orbit coupling, so its gap with that may be too wide."]}, "run_times": {"this_property": ["Our DFT code, HSE06 single point with band energies (5 atoms, 147 k-points, bands at 6 k-points): 70 s on 16 vCPUs (AMD EPYC)."]}}